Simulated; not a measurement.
{"title": "Dissociative adsorption, on bare InAs(110): NH₃ dissociates at a bond to H", "sort": "dissociative adsorption", "process": "Steps of this sort occur in chemical vapour and atomic layer deposition. These molecules and this surface are one of many combinations that were calculated for comparison, and need not be a working process.", "equation": "NH₃ → NH₂* + H*", "notation": "A star marks what is bound to the surface.", "surface": "bare InAs(110)", "molecules": ["NH₃, ammonia"], "series": [{"series": "on several surfaces: NH₃ dissociates at a bond to H", "what_changes": "the surface", "here": "bare InAs(110)"}, {"series": "on bare InAs(110): HY dissociates at a bond to H", "what_changes": "the molecule HY", "here": "NH₃"}], "method": {"slab": "The slab was cut from the bulk crystal, with 5 atomic layers and a bare, relaxed back. The lowest 2 are held. The cell has r²SCAN+rVV10's own lattice constants. For this record DFT relaxed all but the 24 held atoms of the slab's 60 (In₃₀As₃₀), in a periodic cell of 12.90 by 12.16 Å at 90° (1.57 nm²) that is 25 Å high.", "dft": "Plane-wave PAW DFT in our DFT code, with a cutoff of 510 eV (around which the plane waves fade out), a 2×2 mesh of k-points shifted from Γ by 0.5 and 0.5 of a step, Gaussian smearing of 0.01 eV and a dipole correction. Each gas is one molecule in a box, at the same cutoff. Structures were converged on r²SCAN+rVV10's own forces, to 0.03 eV/Å unless a doubt says otherwise, by our optimiser, in which a learned potential only chooses the next point. Each energy is then a single point with a search for lower electronic states, magnetic ones included. The values in HSE06-D3(BJ), rev-vdW-DF2, RPBE and ωB97M-V are such single points on r²SCAN+rVV10's structures, and not those methods' own minima or saddles. RPBE has no dispersion term, so can put a state that dispersion binds, as it does a large adsorbed molecule, far too high.", "search": "Paths were searched with the potential PET-MAD (PET-MAD-S 1.6, learned from r²SCAN without spin), with D3(BJ) added. From 2 choices of reacting atoms it relaxed 197 poses with the bonds half made, tried to climb from 9 of them to saddles, and drove the bonds from 20 other starts, and found 20 paths, repeats included. The choices were of these sorts: with the molecule's H brought to an As atom bonded to three In, and its N to an In atom bonded to three As, across the bond between those; with the molecule's H brought to an As atom bonded to four In, and its N to an In atom bonded to three As, across the bond between those. A second learned potential made 123 further searches for saddles and relaxed 200 poses of the adsorbed gas. 5 of the lowest paths were then tried in DFT. The record gives one that runs downhill from the gas if there is one, and otherwise the lowest, preferring those without side reactions. Each saddle has a negative curvature in DFT, and was followed down on both sides. A lower path, or another reaction altogether, may exist. Any barrier between the gas and the path's start wasn't searched for in DFT.", "zero_point_terms": "They are harmonic, from the vibrations of 10 atoms at and around the reacting bonds, with all the others held. Each is for r²SCAN+rVV10's own states, and needn't suit a method whose value is between others.", "warnings": "The optimiser's points go through the program's interface for dynamics, which can warn of a trajectory's energy whenever the search jumps to an unrelated structure. A real change of electronic state at a given structure shows against its single point, and is then listed as a doubt."}, "known_errors": ["This sort of step missed our check against measurements. Against 2 measured activation energies of water's and methanol's sticking on Si(001), with zero-point terms added, r²SCAN+rVV10 was off by 0.45 eV on average (123% of their mean size), and too low in each. On the same structures the error was 0.27 eV (74%) in HSE06-D3(BJ), 0.33 eV (92%) in rev-vdW-DF2, 0.15 eV (40%) in RPBE. An apparent activation energy of sticking is only a rough measure of the saddle's energy from the gas. No precursor was checked.", "In 97 random steps of this kind, searched with one potential, a second search with twice the tries found a path more than 0.1 eV lower, or one with no barrier, in 16, where barriers averaged 0.9 eV. Three slower ones hadn't ended, and neither search can find a mechanism that wasn't among its routes.", "On our structures, mostly of non-metals, VASP's single points repeated 133 of r²SCAN+rVV10's barriers to 0.008 eV on average (1% of their mean size), and 159 reaction energies to 0.012 eV (1%). A finer k-mesh moved such values by under 0.01 eV on average (under 1%), and by 0.17 eV at most.", "Energies are electronic ones, extrapolated to no smearing, with no zero-point, thermal or entropy terms and no spin–orbit coupling. They hold for this slab and coverage, and the slab's size wasn't varied for this case."], "reacting_bonds": {"site_and_mechanism": "with the molecule's H brought to an As atom bonded to three In, and its N to an In atom bonded to three As, across the bond between those", "bonds_to_form": ["H62–As55", "N61–In49"], "bonds_to_break": ["H62–N61"], "bonds_free_to_break_or_stay": ["As55–In49"]}, "outcome": "One saddle was found on the path.", "values": [{"quantity": "barrier", "definition": "The energy of the saddle less that of the path's start.", "eV": {"r²SCAN+rVV10": 2.14, "HSE06-D3(BJ)": 2.23, "rev-vdW-DF2": 2.02, "RPBE": 2.03, "ωB97M-V": 2.28}, "agreement": "The slab's 4 methods with dispersion span 0.26 eV, or 12% of r²SCAN+rVV10's value.", "zero_point_term_to_add_eV": {"r²SCAN+rVV10": -0.23}}, {"quantity": "saddle's energy from the gas", "definition": "The energy of the saddle less that of the reactants apart. It's negative where the saddle lies below the gas's level.", "eV": {"r²SCAN+rVV10": 0.98, "HSE06-D3(BJ)": 1.07, "rev-vdW-DF2": 1.03, "RPBE": 1.41, "ωB97M-V": 1.12}, "agreement": "The slab's 4 methods with dispersion agree on the sign, and span 0.14 eV, or 14% of r²SCAN+rVV10's value. RPBE, without dispersion, has the same sign as r²SCAN+rVV10.", "zero_point_term_to_add_eV": {"r²SCAN+rVV10": -0.12}}, {"quantity": "reverse barrier", "definition": "The energy of the saddle less that of the path's end.", "eV": {"r²SCAN+rVV10": 0.44, "HSE06-D3(BJ)": 0.49, "rev-vdW-DF2": 0.4, "RPBE": 0.39, "ωB97M-V": 0.62}, "agreement": "The slab's 4 methods with dispersion span 0.22 eV, or 50% of r²SCAN+rVV10's value.", "zero_point_term_to_add_eV": {"r²SCAN+rVV10": -0.04}}, {"quantity": "adsorption energy", "definition": "The energy of the path's start less that of the reactants apart. It's negative where the gas binds, before it reacts. Only places near the reacting sites were searched.", "eV": {"r²SCAN+rVV10": -1.16, "HSE06-D3(BJ)": -1.16, "rev-vdW-DF2": -0.99, "RPBE": -0.61, "ωB97M-V": -1.16}, "agreement": "The slab's 4 methods with dispersion agree on the sign, and span 0.17 eV, or 15% of r²SCAN+rVV10's value. RPBE, without dispersion, has the same sign as r²SCAN+rVV10.", "zero_point_term_to_add_eV": {"r²SCAN+rVV10": 0.11}}, {"quantity": "reaction energy", "definition": "The energy of the path's end less that of the reactants apart. It's negative where the step releases energy. The product is the minimum in which this path ends, and may not be the lowest.", "eV": {"r²SCAN+rVV10": 0.54, "HSE06-D3(BJ)": 0.58, "rev-vdW-DF2": 0.63, "RPBE": 1.02, "ωB97M-V": 0.5}, "agreement": "The slab's 4 methods with dispersion agree on the sign, and span 0.13 eV, or 24% of r²SCAN+rVV10's value. RPBE, without dispersion, has the same sign as r²SCAN+rVV10.", "zero_point_term_to_add_eV": {"r²SCAN+rVV10": -0.08}}, {"quantity": "reaction energy to the lowest product found", "definition": "The same equation's energy, to the lowest product of a separate search over sites and conformers, which a learned potential proposed and DFT relaxed. No path to that product was calculated. This case's series take this value. Its route or site, before it relaxed: with the molecule's H brought to an As atom bonded to three In, and its N to an In atom bonded to three As, across the bond between those. In it In49 is bonded to N61, As59, As43 and As55; As55 is bonded to H62, In51, In40 and In49; N61 is bonded to H63, H64 and In49; H62 is bonded to As55.", "eV": {"r²SCAN+rVV10": 0.18, "HSE06-D3(BJ)": 0.2, "rev-vdW-DF2": 0.3, "RPBE": 0.63, "ωB97M-V": 0.15}, "agreement": "The slab's 4 methods with dispersion agree on the sign, and span 0.15 eV, or 83% of r²SCAN+rVV10's value. RPBE, without dispersion, has the same sign as r²SCAN+rVV10."}], "rate_constants": {"about": "log₁₀ of rates in s⁻¹ over one saddle at one site, by harmonic transition-state theory. Each takes its method's energies, and r²SCAN+rVV10's quantum vibrations of the atoms that the zero-point terms cover, with those under 50 cm⁻¹ raised to that. The spread is that of the methods with dispersion. It isn't the whole error, since tunnelling, other paths, anharmonic motion and the other atoms' entropy are left out. None is given where a barrier is too low for the theory, or from a molecule that the method binds by under 3kT. They haven't been checked against measurements, and aren't rates of growth or etching.", "tables": [{"of": "From the gas over the saddle. It's for a free site and an ideal gas at 1 Torr, and holds while adsorbed molecules mostly desorb again. None is given where they would mostly fill the site.", "rates": [{"celsius": 200, "log10_per_second": {"r²SCAN+rVV10": null, "HSE06-D3(BJ)": null, "rev-vdW-DF2": -7.0, "RPBE": -11.1, "ωB97M-V": null}}, {"celsius": 300, "log10_per_second": {"r²SCAN+rVV10": -4.9, "HSE06-D3(BJ)": -5.6, "rev-vdW-DF2": -5.3, "RPBE": -8.7, "ωB97M-V": -6.1}, "spread_in_decades": 1.2}, {"celsius": 400, "log10_per_second": {"r²SCAN+rVV10": -3.7, "HSE06-D3(BJ)": -4.3, "rev-vdW-DF2": -4.0, "RPBE": -6.9, "ωB97M-V": -4.7}, "spread_in_decades": 1.0}]}, {"of": "From the path's start over the saddle. The molecule can desorb instead, so this doesn't rank gases by how readily they react.", "rates": [{"celsius": 100, "log10_per_second": {"r²SCAN+rVV10": -13.0, "HSE06-D3(BJ)": -14.1, "rev-vdW-DF2": -11.4, "RPBE": -11.5, "ωB97M-V": -14.8}, "spread_in_decades": 3.4}, {"celsius": 200, "log10_per_second": {"r²SCAN+rVV10": -7.5, "HSE06-D3(BJ)": -8.4, "rev-vdW-DF2": -6.2, "RPBE": -6.3, "ωB97M-V": -8.9}, "spread_in_decades": 2.7}, {"celsius": 300, "log10_per_second": {"r²SCAN+rVV10": -3.9, "HSE06-D3(BJ)": -4.6, "rev-vdW-DF2": -2.8, "RPBE": -2.9, "ωB97M-V": -5.1}, "spread_in_decades": 2.3}, {"celsius": 400, "log10_per_second": {"r²SCAN+rVV10": -1.3, "HSE06-D3(BJ)": -1.9, "rev-vdW-DF2": -0.4, "RPBE": -0.5, "ωB97M-V": -2.3}, "spread_in_decades": 1.9}]}, {"of": "Backwards from the path's end over the saddle.", "rates": [{"celsius": 100, "log10_per_second": {"r²SCAN+rVV10": 6.7, "HSE06-D3(BJ)": 6.1, "rev-vdW-DF2": 7.2, "RPBE": 7.3, "ωB97M-V": 4.3}, "spread_in_decades": 2.9}, {"celsius": 200, "log10_per_second": {"r²SCAN+rVV10": 7.8, "HSE06-D3(BJ)": 7.3, "rev-vdW-DF2": 8.2, "RPBE": 8.3, "ωB97M-V": 5.9}, "spread_in_decades": 2.3}, {"celsius": 300, "log10_per_second": {"r²SCAN+rVV10": 8.6, "HSE06-D3(BJ)": 8.2, "rev-vdW-DF2": 8.9, "RPBE": 9.0, "ωB97M-V": 7.0}, "spread_in_decades": 1.9}, {"celsius": 400, "log10_per_second": {"r²SCAN+rVV10": 9.1, "HSE06-D3(BJ)": 8.7, "rev-vdW-DF2": 9.4, "RPBE": 9.4, "ωB97M-V": 7.8}, "spread_in_decades": 1.6}]}]}, "states": {"about": "All of these are r²SCAN+rVV10's, unless a key names another method. An atom's number is its place in the cell, and a bonded neighbour is any atom within about 1.3 times the sum of the covalent radii, which at a saddle can be a mere contact. Energies count from the surface before the step, with any arriving gas far away. An imaginary wavenumber is from DFT's curvature along a direction that the optimiser's model gave, so its size is a lower limit. Stiff vibrations are the harmonic ones above 1300 cm⁻¹, of the atoms around the reacting bonds alone. A slab's gap and edges are those of the whole thin slab at its k-points, surface states and underside included, so they aren't the material's own. Those points omit Γ, so they can overstate even the slab's gap, and serve only to compare states. Where a molecule has no bound empty level, its LUMO is a state of its box. The dipole is the whole cell's, and is positive where its positive end is on top.", "in_order": [{"state": "the surface before the step", "is": "a minimum", "lengths_Å": {"As55–In49": 2.61}, "bonded_neighbours_Å": {"In49": "As43 2.60, As55 2.61, As59 2.61", "As55": "In51 2.61, In49 2.61, In40 2.66"}, "bader_charges_e": {"In49": 0.74, "As55": -0.68}, "gap_eV": {"r²SCAN+rVV10": 1.69, "HSE06-D3(BJ)": 2.0}, "band_edges_from_the_vacuum_eV": {"r²SCAN+rVV10": {"highest_filled": -5.4, "lowest_empty": -3.71}, "HSE06-D3(BJ)": {"highest_filled": -5.54, "lowest_empty": -3.54}}, "dipole_e_Å": 0.0}, {"state": "the arriving gas", "is": "a molecule of NH₃", "lengths_Å": {"H62–N61": 1.01}, "stiff_vibrations_per_cm": [1669, 1671, 3472, 3592, 3593], "bonded_neighbours_Å": {"N61": "H63 1.01, H62 1.01, H64 1.01", "H62": "N61 1.01"}, "bader_charges_e": {"N61": -1.05, "H62": 0.35}, "homo_lumo_gap_eV": {"r²SCAN+rVV10": 6.23, "HSE06-D3(BJ)": 6.76}}, {"state": "the path's start", "is": "a minimum", "energy_eV": -1.16, "lengths_Å": {"H62–As55": 3.98, "N61–In49": 2.35, "H62–N61": 1.01, "As55–In49": 2.64}, "stiff_vibrations_per_cm": [1638, 1650, 3368, 3452, 3549], "bonded_neighbours_Å": {"In49": "N61 2.35, As43 2.62, As59 2.64, As55 2.64", "As55": "In51 2.60, In49 2.64, In40 2.64", "N61": "H62 1.01, H63 1.02, H64 1.02, In49 2.35", "H62": "N61 1.01"}, "bader_charges_e": {"In49": 0.9, "As55": -0.73, "N61": -1.14, "H62": 0.4, "sum over the atoms from the gas": 0.08}, "gap_eV": {"r²SCAN+rVV10": 1.7, "HSE06-D3(BJ)": 2.01}, "dipole_e_Å": 0.35}, {"state": "the saddle", "is": "a saddle", "energy_eV": 0.98, "lengths_Å": {"H62–As55": 1.65, "N61–In49": 2.1, "H62–N61": 1.64, "As55–In49": 3.44}, "angles_deg": {"N61–H62–As55": 168, "In49–As55–H62": 37, "H62–N61–In49": 77, "As55–In49–N61": 68}, "imaginary_wavenumber_per_cm": 567, "stiff_vibrations_per_cm": [1531, 3450, 3575], "bonded_neighbours_Å": {"In49": "N61 2.10, As59 2.56, As43 2.58", "As55": "H62 1.65, In51 2.58, In40 2.63", "N61": "H63 1.01, H64 1.02, In49 2.10", "H62": "As55 1.65"}, "bader_charges_e": {"In49": 1.02, "As55": -0.53, "N61": -1.23, "H62": 0.04, "sum over the atoms from the gas": -0.44}, "gap_eV": {"r²SCAN+rVV10": 1.69, "HSE06-D3(BJ)": 2.02}, "dipole_e_Å": 0.08}, {"state": "the path's end", "is": "a minimum", "energy_eV": 0.54, "lengths_Å": {"H62–As55": 1.54, "N61–In49": 2.05, "H62–N61": 3.47, "As55–In49": 3.09}, "stiff_vibrations_per_cm": [1535, 2065, 3478, 3579], "bonded_neighbours_Å": {"In49": "N61 2.05, As59 2.59, As43 2.63, As55 3.09", "As55": "H62 1.54, In51 2.61, In40 2.65, In49 3.09", "N61": "H63 1.01, H64 1.01, In49 2.05", "H62": "As55 1.54"}, "bader_charges_e": {"In49": 1.08, "As55": -0.28, "N61": -1.23, "H62": -0.28, "sum over the atoms from the gas": -0.79}, "gap_eV": {"r²SCAN+rVV10": 1.72, "HSE06-D3(BJ)": 2.04}, "dipole_e_Å": 0.0}]}, "structures": {"about": "Positions in Å of the reacting groups and the atoms that hold them, with the vacuum along +z. The slab is periodic in its plane, so two bonded atoms may be printed a cell apart. The minima and saddles are r²SCAN+rVV10's.", "the path's start": "In40 6.44 2.97 12.84; As43 4.30 -1.53 12.66; In49 4.30 0.24 14.59; In51 8.60 0.43 14.41; As55 6.44 1.68 15.14; As59 2.16 1.68 15.15; N61 4.32 -1.41 16.27; H62 4.39 -1.04 17.21; H63 3.47 -1.98 16.22; H64 5.10 -2.05 16.12", "the saddle": "In40 6.40 2.89 12.85; As43 4.31 -1.56 12.61; In49 3.87 -0.05 14.65; In51 8.73 0.53 14.45; As55 6.67 1.86 15.25; As59 2.14 1.77 15.14; N61 5.04 -0.82 16.21; H62 5.95 0.42 15.63; H63 4.73 -0.66 17.16; H64 5.35 -1.78 16.12", "the path's end": "In40 6.48 3.03 12.73; As43 4.26 -1.54 12.70; In49 3.80 -0.20 14.92; In51 8.75 0.42 14.40; As55 6.40 1.47 14.87; As59 2.12 1.74 15.17; N61 4.50 -1.24 16.55; H62 5.97 0.39 13.86; H63 3.90 -1.20 17.36; H64 4.68 -2.23 16.36"}, "run_times": ["search for the step's paths with the learned potential PET-MAD and D3(BJ) (64 atoms): 742 s on 16 vCPUs (Intel Xeon).", "first guesses at the step's saddles with the learned potential PET-MAD and D3(BJ) (64 atoms): 199 s on 16 vCPUs (AMD EPYC).", "searches for saddles and their ends with a learned potential, and not DFT, 3 runs (64 atoms): 8 to 26 s each on one shared H100.", "turning groups about their bonds, with no energies: 3 s on 4 vCPUs (AMD EPYC).", "relaxations with a learned potential, and not DFT, 2 runs (64 atoms): 24 to 29 s each on one shared H100.", "checks of the proposed structures with the learned potential PET-MAD and D3(BJ), 2 runs (64 atoms): 16 to 61 s each on 8 vCPUs (AMD EPYC, Intel Xeon).", "r²SCAN+rVV10 relaxation in our DFT code, with the learned potential PET-MAD choosing the steps, 8 runs (60 to 64 atoms): 46 to 247 s each on 16 vCPUs (AMD EPYC, Intel Xeon).", "r²SCAN+rVV10 single point in our DFT code, with a search for lower electronic states, 11 runs (60 to 64 atoms): 98 to 435 s each on 16 vCPUs (AMD EPYC, Intel Xeon).", "r²SCAN+rVV10 relaxation of a molecule in our DFT code, with the learned potential PET-MAD choosing the steps (4 atoms): 14 s on 8 vCPUs (AMD EPYC).", "r²SCAN+rVV10 single point of a molecule in our DFT code, with a search for lower electronic states (4 atoms): 14 s on 8 vCPUs (AMD EPYC).", "r²SCAN+rVV10 search for saddles and their ends in our DFT code, with the learned potential PET-MAD choosing the steps (64 atoms): 1,638 s on 16 vCPUs (AMD EPYC).", "search for the lowest product with the learned potential PET-MAD and D3(BJ) (64 atoms): 188 s on 16 vCPUs (AMD EPYC).", "rev-vdW-DF2 single point in our DFT code, with a search for lower electronic states, 2 runs (60 to 64 atoms): 103 to 150 s each on 16 vCPUs (AMD EPYC 9755, Intel Xeon).", "RPBE single point in our DFT code, with a search for lower electronic states, 2 runs (60 to 64 atoms): 94 to 162 s each on 16 vCPUs (Intel Xeon).", "HSE06-D3(BJ) single point in our DFT code, with a search for lower electronic states, 2 runs (60 to 64 atoms): 682 to 837 s each on 16 vCPUs (AMD EPYC, Intel Xeon).", "ωB97M-V single point in our DFT code, with a search for lower electronic states, 2 runs (60 to 64 atoms): 3,869 to 3,925 s each on 16 vCPUs (Intel Xeon).", "rev-vdW-DF2 single point of a molecule in our DFT code, with a search for lower electronic states (4 atoms): 11 s on 8 vCPUs (AMD EPYC).", "RPBE single point of a molecule in our DFT code, with a search for lower electronic states (4 atoms): 7 s on 8 vCPUs (AMD EPYC).", "HSE06-D3(BJ) single point of a molecule in our DFT code, with a search for lower electronic states (4 atoms): 15 s on 8 vCPUs (AMD EPYC).", "ωB97M-V single point of a molecule in our DFT code, with a search for lower electronic states (4 atoms): 38 s on 8 vCPUs (AMD EPYC).", "rev-vdW-DF2 single points on 3 structures in our DFT code, with a search for lower electronic states (64 atoms): 505 s on 16 vCPUs (AMD EPYC 9755).", "RPBE single points on 3 structures in our DFT code, with a search for lower electronic states (64 atoms): 254 s on 16 vCPUs (Intel Xeon).", "HSE06-D3(BJ) single points on 3 structures in our DFT code, with a search for lower electronic states (64 atoms): 2,967 s on 16 vCPUs (Intel Xeon).", "ωB97M-V single points on 3 structures in our DFT code, with a search for lower electronic states (64 atoms): 9,173 s on 16 vCPUs (AMD EPYC).", "r²SCAN+rVV10 force constants by finite differences in our DFT code, 4 runs (60 to 64 atoms): 487 to 3,279 s each on 16 vCPUs (AMD EPYC, Intel Xeon).", "r²SCAN+rVV10 force constants by finite differences in our DFT code (4 atoms): 47 s on 8 vCPUs (AMD EPYC)."]}